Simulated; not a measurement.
{"formula": "LaCeBr5", "space_group": "P2_1/m", "property": "Bader charges", "method": {"name": "r²SCAN+U (U = 1 eV on Ce), with Bader's analysis of the density", "program": "our DFT code", "known_error": "In our tests on over 100 crystals, our DFT code's and VASP's mean charges of an element differed by 0.01 e in the median, and by about 0.3 e at most, in perchlorates, where our DFT code's match a calculation with all the electrons."}, "notes": ["A Bader charge is not an oxidation state: in a salt it's usually smaller, and in an alloy it also counts how the atoms share the space.", "Our own script averages the atoms' charges, and gives any maximum of the density on a bond between two like atoms of a non-metal or metalloid to those atoms.", "The remaining notes are on the crystal's structure and ground state.", "In our tests on UO₂, CeO₂ and CeF₃, the gap in r²SCAN+U was about 1 to 3 eV too narrow (against the measured gaps in Chen and Kaltsoyannis, J. Phys. Chem. C 126, 11426, 2022; Lukens et al., Chemical Science, 2023; and Itoh et al., Journal of Luminescence, 2009).", "r²SCAN+U can choose the wrong magnetic order, or give one to a crystal that really has none."], "caution": "The crystal's structure or ground state is in some doubt; see the notes after the results.", "values": {"mean_charges_e": {"La": 1.83, "Ce": 1.71, "Br": -0.71}, "mean_basin_volumes_Å3": {"La": 23.3, "Ce": 23.3, "Br": 35.7}}, "structure": {"cell": {"a": 7.887, "b": 4.281, "c": 13.595, "beta": 90.91}, "sites": [["La", "2e", 0.068, 0.25, 0.3365], ["Ce", "2e", 0.5713, 0.25, 0.843], ["Br", "2e", 0.1508, 0.25, 0.5677], ["Br", "2e", 0.3095, 0.25, 0.0124], ["Br", "2e", 0.6573, 0.25, 0.6239], ["Br", "2e", 0.6689, 0.25, 0.2294], ["Br", "2e", 0.9554, 0.25, 0.8238]], "relaxed_in": "r²SCAN+U (U = 1 eV on Ce)", "starting_structure": "a calculated one from the Alexandria database"}, "ground_state": {"method": "r²SCAN+U", "program": "our DFT code", "energy_above_hull_meV_per_atom": 1, "magnetic_order": "ferromagnetic", "kind_of_order_is_decided_in_this_method": false}, "notes_on_the_results": {"notes": ["The basins leave out 2% of the cell, where the density is under 0.001 electrons per bohr³.", "The remaining notes are on the crystal's structure and ground state.", "The magnetic order is undecided, since the lowest states are too close to rank with confidence.", "The gap depends on the order: in r²SCAN+U and on the same k-points, another state, with opposed spins and no net moment, has a gap that is 0.08 eV wider."]}, "run_times": {"this_property": ["Our DFT code, r²SCAN+U single point with Bader charges (14 atoms, 96 k-points, spin-polarised): 2.5 min on 16 vCPUs (Intel Xeon)."]}}